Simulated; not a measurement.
{"formula": "InPO4", "space_group": "Cmcm", "property": "point defect", "of": {"defect": "Sn on In's site"}, "method": {"name": "HSE06 supercell at one k-point, with the atoms held where r²SCAN left them after a search in PBEsol, and corrected for its size", "program": "VASP 6.6.1, with our DFT code for the band gap and the permittivities, and pydefect 0.10.1 for the correction", "known_error": "Twenty donors' levels were 0.13 eV from measured ones on average, but the eight deeper than 0.1 eV were 0.3 off and the worst 1.2."}, "notes": ["Charges from +1 to −1 were calculated, in a supercell of 96 atoms whose images lie 10.7 Å apart. There, at one mean-value k-point, away from Γ, VASP relaxed eleven defect structures with PBEsol, and then, with r²SCAN, the best at each charge that the defect held. A relaxation stops, often at its first step in the second functional, once it is predicted to gain under 4 meV more in the first or 8 meV in the second, and that gain is counted. One that runs out of steps may have up to 50 meV left. The size correction (after Kumagai and Oba) uses a static permittivity of 6.1 to 11.8 by axis.", "Only the nearest neighbours are listed, so longer bonds may be left out.", "The remaining notes are on the crystal's structure and ground state.", "The gap in r²SCAN is typically 20 to 30% too narrow, by our tests."], "caution": "Some of these results are doubtful; see the notes after them.", "structure": {"cell": {"a": 5.334, "b": 8.029, "c": 6.813}, "sites": [["In", "4a", 0, 0, 0], ["P", "4c", 0, 0.3528, 0.25], ["O", "8f", 0, 0.2537, 0.0609], ["O", "8g", 0.239, 0.4666, 0.25]], "relaxed_in": "r²SCAN", "starting_structure": "a measured one from the Crystallography Open Database"}, "values": {"host_band_gap_eV": 4.46, "stable_charges": [1, -1], "transition_levels": [{"charges": "+1/-1", "above_valence_band_eV": 3.62, "below_conduction_band_eV": 0.84}]}, "ground_state": {"method": "r²SCAN", "program": "our DFT code", "energy_above_hull_meV_per_atom": 0, "magnetic_order": "none"}, "notes_on_the_results": {"notes": ["VASP then ran HSE06 on three of the defect's structures and on the perfect cell, with the atoms held. Those are the states that were stable in r²SCAN or might become so, and the hybrid hasn't tested any other charge. The valence-band top is the perfect cell's highest level, moved by r²SCAN's step from its k-point to the true top, and the gap of 4.5 eV is HSE06's by our DFT code.", "As the Fermi level rises through the gap, the defect's charge goes from +1 to −1. (+1/−1) lies 3.62 eV above the valence-band top and 0.84 eV below the conduction-band bottom. It takes more than one electron at once (negative U), and there the charge 0 lies 0.23 eV higher.", "Counting from the valence-band top, the study from r²SCAN's energies, in the same gap, has (+1/0) at 3.17 eV; (0/−1) unsettled at 4.15 eV. That study's energy at a charge of 0 isn't plain r²SCAN's, whose self-interaction tends to spread a carrier. The trapped electron's energy is taken from its orbital, as calculated in the same structure without that carrier. Not all of that study's levels are settled.", "At a charge of +1, it has 6 O at 2.01 to 2.12 Å, where In had 6 O at 2.08 to 2.22 Å. At a charge of −1, it has 6 O at 2.34 to 2.46 Å, where In had 6 O at 2.08 to 2.22 Å.", "With self-interaction taken out, the study in r²SCAN traps an electron 1.29 eV from the conduction-band bottom, at a charge of 0. Methods can differ by half an eV or more on such a carrier, even on one structure.", "HSE06 often makes so wide a gap too narrow, by a few tenths of an eV or, in the widest, by over 2 eV, so levels may lie further from one edge or both than is given, and one just inside the true gap may be missed."]}, "run_times": {"this_property": ["Our DFT code, r²SCAN single point (12 atoms, 60 k-points): 4 s on 4 vCPUs (AMD EPYC).", "Our DFT code, HSE06 single point with band energies (12 atoms, 48 k-points, bands at 1 k-point): 19 s on 16 vCPUs (AMD EPYC).", "Our DFT code, r²SCAN single point with band energies (12 atoms, 180 k-points, bands at 4 k-points): 6 s on 4 vCPUs (AMD EPYC).", "Our DFT code, r²SCAN DFPT Γ-point phonons, permittivity and Born charges with their ground state (12 atoms, 60 k-points, further k-points of its own for the field's response): 15 s on 16 vCPUs (AMD EPYC).", "pydefect, finite-size charge corrections, 16 runs: 2 to 5 s each on 4 vCPUs, summing to 47 s.", "Its runs, timed or not, include those on the perfect crystal, and the semilocal search for the defect's structures."]}}